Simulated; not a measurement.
{"formula": "LaPdScS3", "space_group": "P2_1/m", "property": "Bader charges", "method": {"name": "r²SCAN, with Bader's analysis of the density", "program": "our DFT code", "known_error": "In our tests on over 100 crystals, our DFT code's and VASP's mean charges of an element differed by 0.01 e in the median, and by about 0.3 e at most, in perchlorates, where our DFT code's match a calculation with all the electrons."}, "notes": ["Sites are numbered by element in the order of the structure's list, and are given only where an element's atoms differ by 0.05 e or more.", "A Bader charge is not an oxidation state: in a salt it's usually smaller, and in an alloy it also counts how the atoms share the space.", "Our own script averages the atoms' charges, and gives any maximum of the density on a bond between two like atoms of a non-metal or metalloid to those atoms.", "Electrons between the atoms, as in an electride, count as an atom's unless the density has a maximum there."], "caution": "The crystal's structure or ground state is in some doubt; see the notes after the results.", "values": {"mean_charges_e": {"La": 1.84, "Pd": -0.12, "Sc": 1.81, "S": -1.18}, "charges_of_unlike_sites_e": {"S1": -1.25, "S2": -1.31, "S3": -0.97}, "mean_basin_volumes_Å3": {"La": 20.4, "Pd": 17.8, "Sc": 10.2, "S": 24.4}}, "structure": {"cell": {"a": 7.553, "b": 3.87, "c": 8.696, "beta": 106.8}, "sites": [["La", "2e", 0.2245, 0.25, 0.2601], ["Pd", "2e", 0.1279, 0.25, 0.5739], ["Sc", "2e", 0.6892, 0.25, 0.1739], ["S", "2e", 0.0855, 0.25, 0.8549], ["S", "2e", 0.5639, 0.25, 0.863], ["S", "2e", 0.6947, 0.25, 0.4673]], "relaxed_in": "r²SCAN", "starting_structure": "a calculated one from the Alexandria database"}, "ground_state": {"method": "r²SCAN", "program": "our DFT code", "energy_above_hull_meV_per_atom": 70, "magnetic_order": "none"}, "notes_on_the_results": {"notes": ["The remaining notes are on the crystal's structure and ground state.", "The ground state's bands, in r²SCAN, touch or overlap only slightly, and that functional can close a real gap."]}, "run_times": {"this_property": ["Our DFT code, r²SCAN single point with Bader charges (12 atoms, 360 k-points): 19 s on 16 vCPUs (AMD EPYC)."]}}